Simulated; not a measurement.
{"formula": "PrCuCd", "space_group": "P-62m", "property": "surface energy and work function", "of": {"face": "(1 0 -1 0)", "termination": "Pr, with Cu at 0.53 Å beneath it as cut"}, "method": {"name": "r²SCAN on a slab", "program": "our DFT code", "known_error": "In our r²SCAN tests, work functions were 0.2 eV too low on average and up to 0.7 (37 faces of 16 crystals), and five elements' mean surface energies within 21% of measurement; compounds' are untested."}, "notes": ["The surface stress is rough: in our test on one face of a metal, it went from 0.8 to 1.9 N/m with the mesh and the thickness.", "The cut breaks 12.9 Pr–Cd (3.31 Å), 12.9 Pr–Cu (3.06 Å) and 6.5 Cu–Cd (2.94 Å) bonds per nm², for the two new faces together.", "The slab is bare and stoichiometric. A learned potential (PET-OMat) chose its cut and starting positions, from which r²SCAN relaxed it. A reconstruction may have been missed, and no other thickness was tried.", "The remaining notes are on the crystal's structure and ground state.", "Pr is calculated as trivalent, with its 4f electrons held in the core, so their moment and levels are left out. Its PAW file is pslibrary's, regenerated with an added f projector that was set by agreement with VASP."], "values": {"surface_energy_J_per_m2": 1.26, "work_function_eV": 2.94, "tensile_surface_stress_averaged_over_directions_N_per_m": 0.9, "outer_atoms_move_out_from_slab_middle_A": {"Pr": -0.17}}, "structure": {"cell": {"a": 7.597, "c": 4.066}, "sites": [["Pr", "3f", 0.4144, 0, 0], ["Cu", "1a", 0, 0, 0], ["Cu", "2d", "1/3", "2/3", 0.5], ["Cd", "3g", 0.7576, 0, 0.5]], "relaxed_in": "r²SCAN", "starting_structure": "a calculated one from the Materials Project", "slab": {"atoms": 18, "thickness_A": 13.2, "surface_cell": {"a": 4.07, "b": 7.6, "gamma": 90.0}}}, "ground_state": {"method": "r²SCAN", "program": "our DFT code", "energy_above_hull_meV_per_atom": 17, "magnetic_order_without_4f_moments": "none"}, "notes_on_the_results": {"notes": ["Another cut of this face gives 1.1 J/m², as the mean of its two sides.", "Another cut of this face gives 1.11 J/m², as the mean of its two sides."]}, "run_times": {"this_property": ["The learned potential PET-OMat, first guess at the structure, which DFT may not use (9 atoms): 6 s on 4 vCPUs (AMD EPYC).", "The learned potential PET-OMat, screening and relaxations of candidate slabs, 3 runs (at most 112 atoms): from 29 s (1 face) to 3.9 min (10 faces) on 16 vCPUs (AMD EPYC), summing to 5.0 min.", "Our DFT code, r²SCAN relaxation in a fixed cell, 6 runs (cell with vacuum): from 24 s (27 atoms, 25 k-points, 4 steps) to 9.8 min (72 atoms, 15 k-points, 5 steps) on 16 vCPUs, summing to 15 min.", "Our DFT code, r²SCAN single point, 8 runs: from 61 s (18 atoms, 112 k-points, cell with vacuum) to 9.8 min (72 atoms, 28 k-points, cell with vacuum) on 16 vCPUs (Intel Xeon), summing to 26 min.", "Our DFT code, r²SCAN single point, 3 runs (9 atoms): from 94 s (1,024 k-points) to 5.8 min (1,176 k-points) on 4 vCPUs (Intel Xeon), summing to 13 min.", "Together these used 13 vCPU-hours.", "These runs were for 6 cuts of its faces together."]}}